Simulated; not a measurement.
{"fragment": "SiCl3F", "formula": "SiCl3F", "face": "NiSi₂(111)", "about": "Part of a network of reactions for the thermal atomic layer deposition of NiSi2 on itself. The slab was cut from the crystal at rev-vdW-DF2's lattice (a = 5.437 Å), and is 10.9 Å thick, with its lowest 50% of atoms held and Si outermost. In rev-vdW-DF2 it had the lowest surface energy of 18 endings of 9 low-index faces that aren't polar, each in its smallest cell, at chemical potentials midway between those of the film's equilibria with its two neighbouring solids. In rev-vdW-DF2's tests of this slab with Cl, CO and an adatom, a finer k-mesh than the energies' moved an energy of adsorption by up to 0.02 eV (2.5%), a wider cell (where the site was the same) by 0.009 eV (1.1%), and more held layers by 0.01 eV (1.2%), where the percentages are of those energies' mean size.", "method": "Plane-wave PAW DFT. rev-vdW-DF2 made the structures and vibrations, from starts that learned potentials proposed, and r²SCAN+rVV10, optB88-vdW and RPBE are single points on those structures. optB88-vdW is close kin to rev-vdW-DF2, so their agreement shows little, and RPBE has no dispersion, so it binds large fragments too weakly. A star marks what is adsorbed. Each fragment is alone in its cell on a clean face, where a film that grows is crowded and rough. Energies are electronic, with no zero-point energy unless they say so. The slab is Ni36Si72, with its lowest 54 atoms held, in a cell of 1.15 nm² by 30 Å, with a dipole correction. Its k-mesh is 2×2 shifted for structures and 3×3 shifted for energies, which are extrapolated from a Gaussian smearing of 0.2 eV. Each energy had a search for lower electronic states. rev-vdW-DF2's also tested for a magnet, and the other methods have spin only where it found one. Free molecules and solids were relaxed in rev-vdW-DF2 too, in cells and meshes of their own, and each method has one cutoff for them and the slab. Atoms count as bonded within 1.22 times the sum of their covalent radii plus 0.1 Å, and hollows of different stacking aren't told apart. Wavenumbers are with the slab held still, so by the reduced mass the stretch of a bond to one of its atoms is too low, by up to about half where that atom is much the lighter.", "search": "The learned potential PET-MAD relaxed 112 starts, which were made by bringing the free molecule down onto the face, so a form that lies behind a barrier isn't among them. It then tried 96 changes to the lowest. Another learned potential relaxed 144 more starts. DFT relaxed 5 of the proposed structures.", "known_errors": ["Against 9 binding energies of H, O and small molecules on Ru, Rh and Ir, derived from measurements, the mean absolute error was 0.33 eV (29% of the mean size) in rev-vdW-DF2, 0.49 (43%) in r²SCAN+rVV10, 0.33 (29%) in optB88-vdW and 0.29 (25%) in RPBE. In rev-vdW-DF2, all of them were too strong. RPBE's error is mostly that of NH₃ and two alkanes, which it binds too weakly or not at all. In rev-vdW-DF2, 7 differences between them of over 0.2 eV (0.61 on average) were 25% off, and 100% had the right sign. So rev-vdW-DF2 missed our pass mark (0.2 eV and 25%, with differences under 50% off and 85% right in sign). Trends between faces are barely tested. No measured case had a halogen, a precursor or a large ligand, or was on Mo or a compound.", "A random 75 early fragments were searched again, about three times as hard and from another seed. In rev-vdW-DF2 that found a state over 0.1 eV lower (3% of a mean formation energy) in 6 of them, by at most 0.8 eV. The larger ones among them had had about 50 to 65 starts on PET-MAD, where later ones have 112."], "adsorption_energy_eV": {"reaction": "SiCl3F(g) → SiCl3F*", "rev-vdW-DF2": -0.39, "r²SCAN+rVV10": -0.41, "optB88-vdW": -0.5, "RPBE": 0.22, "range": "0.72 eV, 189% of their mean size (0.11 eV without RPBE)", "signs": "differ, but only by RPBE's"}, "formation_energy_eV": {"reaction": "HF(g) + SiH4(g) + 3 HCl(g) → SiCl3F* + 4 H2(g)", "rev-vdW-DF2": -4.03, "r²SCAN+rVV10": -4.27, "optB88-vdW": -4.26, "RPBE": -2.99, "range": "1.28 eV, 33% of their mean size (0.24 eV without RPBE)", "signs": "agree"}, "desorption": {"about": "Whole, by detailed balance with an ideal gas, assuming that every collision sticks with no barrier, on 15 sites a nm². It may react sooner. The adsorbate's atoms vibrate harmonically on a rigid slab, with imaginary modes and those under 50 cm⁻¹ raised to that, which understates the entropy of what is loosely bound.", "°C": [200, 300, 400], "rev-vdW-DF2_zero_point_change_on_adsorbing_eV": 0.02, "free_energy_of_adsorption_at_10_Pa_eV": {"rev-vdW-DF2": [0.82, 1.06, 1.29], "r²SCAN+rVV10": [0.8, 1.04, 1.27], "optB88-vdW": [0.71, 0.95, 1.18]}, "log10_rate_constant_per_s": {"rev-vdW-DF2": [12.5, 13.1, 13.4], "r²SCAN+rVV10": [12.4, 12.9, 13.3], "optB88-vdW": [11.4, 12.1, 12.6], "range": [1.1, 1.0, 0.8]}, "unbound_at_this_structure_or_too_weakly_bound_for_a_rate_in": ["RPBE"]}, "in_rev-vdW-DF2": {"bonded": "no bond to the slab", "bonds_to_the_slab_Å": "none, and the nearest contact is 3.84 Å", "own_bonds_Å": {"F1–Si2": 1.59, "Si2–Cl3": 2.03, "Si2–Cl4": 2.03, "Si2–Cl5": 2.03}, "bader_charge_e": -0.05, "bader_charges_e": {"F1": -0.84, "Si2": 2.99, "Cl3": -0.73, "Cl4": -0.73, "Cl5": -0.73}, "work_function_eV": {"clean": 4.74, "with_it": 4.82}, "largest_move_of_a_slab_atom_Å": 0.01, "wavenumbers_cm-1": "13 15 20 36 40 41 154 154 219 261 261 434 597 598 899", "poses_and_their_eV_above_it_on_the_structures_mesh": [["no bond to the slab", 0.0], ["no bond to the slab", 0.06]], "structure_Å": "F1 0.00 0.00 5.47; Si2 0.02 -0.02 3.88; Cl3 -1.65 0.93 3.22; Cl4 0.03 -1.96 3.27; Cl5 1.69 0.94 3.25"}, "run_times": ["a search for a fragment's poses with the learned potential PET-MAD (113 atoms): 619 s on 16 vCPUs (Intel Xeon).", "relaxations with a learned potential, and not DFT (113 atoms): 18 s on one shared H100.", "rev-vdW-DF2 relaxation of a slab, 6 runs (108 to 113 atoms): 33 to 245 s each on 16 vCPUs (AMD EPYC, Intel Xeon).", "rev-vdW-DF2 single point on a slab, with a search for lower electronic states, 3 runs (108 to 113 atoms): 26 to 351 s each on 16 vCPUs (AMD EPYC).", "r²SCAN+rVV10 single point on a slab, with a search for lower electronic states, 2 runs (108 to 113 atoms): 154 to 447 s each on 16 vCPUs (AMD EPYC, Intel Xeon).", "optB88-vdW single point on a slab, with a search for lower electronic states, 2 runs (108 to 113 atoms): 47 to 66 s each on 16 vCPUs (AMD EPYC).", "RPBE single point on a slab, with a search for lower electronic states, 2 runs (108 to 113 atoms): 34 to 87 s each on 16 vCPUs (AMD EPYC).", "rev-vdW-DF2 force constants of an adsorbate by finite differences in the DFT code (113 atoms): 805 s on 16 vCPUs (AMD EPYC)."]}